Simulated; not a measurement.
{"series": "Guests making the same hops into vacancies of amorphous ZrB₂, in which only the guest changes", "guest": "Ir", "host": "amorphous ZrB₂", "what": "One Ir atom on a site of Zr, hopping into a vacancy of that site's element beside it. A real glass needn't diffuse by vacancies, which can close up, above all when it's warm.", "method": "Plane-wave PAW DFT in our DFT code, in neutral cells at the host's own lattice, with a Gaussian smearing of 0.1 eV and no vibrational terms. r²SCAN relaxed the atoms to about 0.025 eV/Å, and ran climbing-image elastic bands to 0.06, at the one k-point (¼, ¼, ¼) and without the program's default test that a top has only one unstable direction. Its energies are single points with a search for lower electronic states, on a shifted 2×2×2 mesh, with a smooth cutoff centred on 570 eV, and are extrapolated to no smearing. PBEsol and RPBE have the same structures, scaled to the host's volume in that functional, with no relaxation or search of their own, so a very low barrier can come out negative. They start from r²SCAN's state, or for a foreign guest from V to Ni afresh, with a moment on it.", "search": "The learned potential PET-MAD-S 1.6 tried 24 random vacancies, each with up to three of its nearest like atoms. 23 stayed open at both ends of a hop with a barrier, and each took its easiest such hop. r²SCAN ran 12 of them for the host's own atom, and these are among those that it confirmed. So they aren't a fair sample of all its sites, and probably favour that atom over a guest. A guest starts from that atom's band. The potential also relaxed three bowed paths for it, and r²SCAN ran the lowest that went another way, if that was about as low. Other neighbours' hops, and the vacancy's way back round the guest, weren't tried.", "definitions": "The substitution energy is that of exchanging a host atom for the guest, with both elements as reservoirs. It and the binding count from any lower state to which the host relaxed once its atom was put back (host_settled_by_eV). A vacancy's formation energy is against its own element too. The binding is positive where the guest makes the vacancy cheaper to form. The barrier is the path's top over its start. The activation over the host's own atom is the guest's barrier, less that atom's on the same hop and less the binding. An element's reference is its crystal, relaxed in each functional: face-centred cubic Ir; hexagonal close-packed Zr. A rate is (kT/h) exp(−barrier/kT), with that prefactor assumed, for a guest that is already at the start. It ignores the hop back, and so is no rate of diffusion. Neighbours lie within 0.45 Å of the sum of the two covalent radii. Charges and volumes are Bader's, and are null where the program warned of unstable basins at or beside the guest, and for Be, whose charges proved erratic. Moments are Hirshfeld's, and in a host that is otherwise no magnet a small one on the cell alone may be an artefact. atoms_near lists those within 3.6 Å of the guest, by their x, y and z from it in Å. band is at the one k-point, and gives each image's distance of the guest from its start in Å, and its energy in eV. Of the other bands, an unfinished one was usually stopped as too high, so its top is no saddle, and one to no well ends under 0.05 eV below its top. band's_warnings are the program's own codes. estimated_change_at_a_relaxed_volume_eV comes from the pressures and the bulk modulus, and isn't included in any value.", "lab_check": "This sort of host hasn't been checked. In metallic glasses, changes between guests in the main method's mean activation over the host's own atom missed those in measured activation energies of diffusion by 105% of their size.", "known_errors": "Sites differ, and one guest's barriers in one host scatter by a median 60% of their mean. A missed path leaves a barrier too high. Twice as many bowed paths from another seed moved 48 barriers by a mean of 0.000 eV (0.0% of their mean size). Going from the one k-point to the mesh moved 1309 barriers of voids and vacancies by a mean of 0.05 eV (5% of their mean size), and a 3×3×3 mesh then moved 16 voids' barriers by a mean of 0.02 eV (1% of their mean size). VASP's r²SCAN, on the same structures, differed from 23 barriers by a mean of 0.005 eV (0.5% of their mean size). The test of a top's order left 13 voids' barriers unchanged, 12 of them in metallic glasses. Three more, in trial cells of nitrides, gave no comparison, as the repeat found a lower start. No larger cell was tried.", "the_host": {"cells": "3 periodic cells with no surface, chosen from four or five for a low energy and no strong Bragg peak, though so small a cell can be partly ordered or demixed. Learned potentials quenched them from the melt (NEP89, under 1 GPa, at about 9 and 40 K/ps). The learned PET-MAD-S 1.6 annealed each briefly and kept whichever of 600 or more local disturbances, swaps of unlike atoms among them, lowered it, and r²SCAN relaxed it to about zero stress. Such a glass can still settle further, and a deposited film can be more porous, less pure or crystalline.", "atoms_in_a_cell": {"B": 80, "Zr": 40}, "in_r²SCAN_without_spin": {"density_g_cm3": 5.58, "one_cell's_rough_bulk_modulus_GPa": 190, "states_at_the_Fermi_level_per_eV_and_atom": 0.25, "mean_Bader_charges_e": {"B": -0.79, "Zr": 1.57}}}, "over_the_hops": {"on_Zr_sites": {"substitution_energy_eV": {"count": 4, "mean": {"r²SCAN": 1.55, "PBEsol": 1.57, "RPBE": 1.43}, "r²SCAN's_range": [0.61, 2.53], "r²SCAN's_standard_error": 0.44, "methods'_agreement_beyond_0.05_eV": {"on_each_member's_sign": {"agree": 4, "disagree": 0}, "on_each_pair's_order": {"agree": 6, "disagree": 0}}}, "binding_to_the_vacancy_eV": {"count": 3, "mean": {"r²SCAN": 0.09, "PBEsol": 0.15, "RPBE": 0.11}, "r²SCAN's_range": [-0.54, 0.68], "r²SCAN's_standard_error": 0.35, "methods'_agreement_beyond_0.05_eV": {"on_each_member's_sign": {"agree": 3, "disagree": 0}, "on_each_pair's_order": {"agree": 3, "disagree": 0}}}, "barrier_eV": {"count": 4, "mean": {"r²SCAN": 1.34, "PBEsol": 1.53, "RPBE": 1.32}, "r²SCAN's_range": [0.63, 1.87], "r²SCAN's_standard_error": 0.27, "methods'_agreement_beyond_0.05_eV": {"on_each_member's_sign": {"agree": 4, "disagree": 0}, "on_each_pair's_order": {"agree": 6, "disagree": 0}}}, "activation_over_the_host's_own_atom_eV": {"count": 3, "mean": {"r²SCAN": 0.13, "PBEsol": 0.23, "RPBE": 0.05}, "r²SCAN's_range": [-1.14, 1.56], "r²SCAN's_standard_error": 0.78, "methods'_agreement_beyond_0.05_eV": {"on_each_member's_sign": {"agree": 2, "disagree": 0, "too_close_to_tell": 1}, "on_each_pair's_order": {"agree": 3, "disagree": 0}}}}}, "hops": [{"hop": 1, "cell": 1, "between_sites_of": "Zr", "doubts": ["Some of these results are doubtful; see the notes after them."], "barrier_eV": {"r²SCAN": 0.63, "PBEsol": 0.95, "RPBE": 0.69}, "end_over_start_eV": {"r²SCAN": -0.48, "PBEsol": -0.17, "RPBE": -0.34}, "substitution_energy_eV": {"r²SCAN": 2.04, "PBEsol": 2.09, "RPBE": 1.86}, "binding_to_the_vacancy_eV": {"r²SCAN": 0.68, "PBEsol": 0.72, "RPBE": 0.65}, "activation_over_the_host's_own_atom_eV": {"r²SCAN": -1.14, "PBEsol": -0.98, "RPBE": -1.07}, "barrier_of_the_host's_own_atom_eV": {"r²SCAN": 1.09, "PBEsol": 1.2, "RPBE": 1.11}, "vacancy's_formation_energy_with_no_guest_eV": {"r²SCAN": 4.15, "PBEsol": 4.43, "RPBE": 3.87}, "log10_of_the_hop's_rate_per_s": {"100 °C": {"r²SCAN": 4.4, "PBEsol": 0.1, "RPBE": 3.5, "spread": 4.3}, "400 °C": {"r²SCAN": 8.4, "PBEsol": 6.0, "RPBE": 7.9, "spread": 2.4}}, "in_r²SCAN": {"with_no_vacancy": {"distance_from_the_site_Å": 0.6, "neighbours": {"B": {"count": 7, "shortest_Å": 2.2, "mean_Å": 2.45}, "Zr": {"count": 5, "shortest_Å": 2.73, "mean_Å": 2.96}}, "charge_e": -0.69, "volume_Å³": 20.1, "moment_μB": 0.0}, "at_the_start": {"neighbours": {"B": {"count": 7, "shortest_Å": 2.16, "mean_Å": 2.4}, "Zr": {"count": 5, "shortest_Å": 2.91, "mean_Å": 3.12}}, "charge_e": -0.55, "volume_Å³": 20.5, "moment_μB": 0.0, "atoms_near": "B 1.64 0.55 -1.29; B -1.31 -0.58 -1.70; B -1.70 1.58 0.10; B -0.62 -2.11 -1.05; B 2.17 -0.99 -0.51; B 0.82 0.79 2.28; B 1.11 -2.36 -0.58; Zr 1.26 -1.69 2.01; Zr -0.05 2.77 1.09; B -2.37 -1.65 -0.79; Zr 2.77 1.12 0.78; Zr 0.88 -1.08 -2.75; B -0.08 -3.34 0.27; B 2.38 2.05 -1.49; B -2.30 1.89 1.85; Zr -3.47 0.08 0.56; B 0.24 -0.21 3.55; B -2.87 1.85 -1.05"}, "at_the_top": {"neighbours": {"B": {"count": 5, "shortest_Å": 2.04, "mean_Å": 2.29}, "Zr": {"count": 5, "shortest_Å": 2.48, "mean_Å": 3.06}}, "charge_e": -0.71, "volume_Å³": 20.4, "moment_μB": 0.0, "atoms_near": "B -0.79 -0.91 -1.65; B -1.40 1.53 0.54; B 2.06 0.23 -0.92; B -1.76 -1.63 -0.47; Zr 1.00 -1.49 1.71; B -0.11 -2.41 -0.81; Zr 0.46 2.57 1.38; B 2.71 -1.37 -0.20; B -2.47 1.65 -0.71; B 1.37 0.69 2.74; B 1.59 -2.70 -0.39; Zr 1.41 -1.37 -2.49; Zr -3.04 -0.15 0.93; B -1.17 2.92 -0.49; B -1.86 1.70 2.24; B -0.91 -0.34 -3.24; B 2.78 1.76 -1.12; Zr 3.23 0.86 1.09; B 2.29 0.93 -2.56"}, "moving_most_across_the_top": "Zr, 2.5 Å from the guest", "at_the_end": {"neighbours": {"B": {"count": 7, "shortest_Å": 2.11, "mean_Å": 2.25}, "Zr": {"count": 6, "shortest_Å": 2.89, "mean_Å": 3.19}}, "charge_e": -0.69, "volume_Å³": 18.9, "moment_μB": 0.0}, "jump_Å": 2.65, "neighbours_left_behind": 7, "other_atoms_that_moved_over_1_Å": [], "band": [[0.0, 0.0], [0.6, 0.62], [1.4, -0.26], [1.8, -1.29], [2.5, -1.65], [2.6, -0.69], [2.6, -0.54]], "band's_warnings": ["neb_end_point"], "moved_with_spin": false, "rise_in_the_cell's_pressure_from_start_to_top_GPa": 1.1, "estimated_change_at_a_relaxed_volume_eV": {"barrier": 0.05}}, "notes_on_the_results": {"doubts": ["Between its ends the band dips 1.1 eV below both, so the barrier isn't that of leaving the lowest state on the way."]}}, {"hop": 2, "cell": 1, "between_sites_of": "Zr", "no_binding": "The guest's places with and without the vacancy are 1.2 Å apart, so the difference between two sites might count as binding.", "doubts": ["At the start, the guest lies over 1 Å from its place in the hop of the host's own atom."], "barrier_eV": {"r²SCAN": 1.22, "PBEsol": 1.35, "RPBE": 1.22}, "end_over_start_eV": {"r²SCAN": 0.57, "PBEsol": 0.69, "RPBE": 0.61}, "substitution_energy_eV": {"r²SCAN": 2.53, "PBEsol": 2.61, "RPBE": 2.34}, "barrier_of_the_host's_own_atom_eV": {"r²SCAN": 1.7, "PBEsol": 1.94, "RPBE": 1.72}, "vacancy's_formation_energy_with_no_guest_eV": {"r²SCAN": 3.8, "PBEsol": 4.2, "RPBE": 3.57}, "log10_of_the_hop's_rate_per_s": {"100 °C": {"r²SCAN": -3.6, "PBEsol": -5.3, "RPBE": -3.5, "spread": 1.8}, "400 °C": {"r²SCAN": 4.0, "PBEsol": 3.0, "RPBE": 4.0, "spread": 1.0}}, "in_r²SCAN": {"with_no_vacancy": {"distance_from_the_site_Å": 0.4, "neighbours": {"B": {"count": 8, "shortest_Å": 2.24, "mean_Å": 2.39}, "Zr": {"count": 6, "shortest_Å": 2.82, "mean_Å": 3.22}}, "charge_e": -0.48, "volume_Å³": 19.0, "moment_μB": 0.0}, "at_the_start": {"neighbours": {"B": {"count": 5, "shortest_Å": 2.14, "mean_Å": 2.18}, "Zr": {"count": 5, "shortest_Å": 2.98, "mean_Å": 3.22}}, "charge_e": -0.8, "volume_Å³": 22.1, "moment_μB": 0.0, "atoms_near": "B -0.21 -1.17 1.78; B 0.84 1.75 0.93; B -0.34 -2.13 0.18; B 1.45 -1.53 -0.58; B -0.75 0.39 2.09; B 1.03 -1.68 -2.23; Zr 0.82 2.57 -1.27; B 0.09 2.10 2.34; Zr -1.94 -1.89 -1.74; Zr 2.70 0.21 -1.78; Zr -0.07 0.21 -3.27; B -2.46 0.87 2.02; B 0.43 -3.06 -1.22; B -2.47 0.57 -2.19; B -0.55 -2.77 1.80; Zr -2.82 -1.49 1.12; B 3.17 -1.52 -0.09; B 2.32 2.56 0.71; B -1.55 2.11 -2.38; B -3.46 0.07 -0.75"}, "at_the_top": {"neighbours": {"B": {"count": 6, "shortest_Å": 2.14, "mean_Å": 2.26}, "Zr": {"count": 3, "shortest_Å": 3.01, "mean_Å": 3.18}}, "charge_e": -0.41, "volume_Å³": 21.7, "moment_μB": 0.0, "atoms_near": "B -1.29 -1.49 0.83; B -0.37 2.11 0.28; B 0.31 -1.64 -1.38; B 1.29 1.79 0.02; B -1.00 1.44 1.59; B -1.80 -0.15 1.74; B 0.74 2.01 1.73; B 2.07 -1.69 -0.80; B -1.65 -2.42 -0.57; Zr 1.65 0.07 -2.52; Zr -0.30 2.38 -2.00; B 2.70 -1.72 0.91; Zr 0.61 -3.32 0.36; B 2.34 2.22 -1.19; B -0.04 -1.85 -3.00"}, "moving_most_across_the_top": "the guest", "at_the_end": {"neighbours": {"B": {"count": 6, "shortest_Å": 2.12, "mean_Å": 2.22}, "Zr": {"count": 4, "shortest_Å": 2.9, "mean_Å": 3.18}}, "charge_e": -0.72, "volume_Å³": 20.1, "moment_μB": 0.0}, "jump_Å": 2.18, "neighbours_left_behind": 6, "other_atoms_that_moved_over_1_Å": [], "band": [[0.0, 0.0], [0.1, 0.11], [0.3, 0.59], [1.3, 1.18], [1.8, 0.95], [2.2, 0.7], [2.4, 0.65], [2.9, 0.43], [2.8, 0.45], [2.1, 0.62], [2.2, 0.61]], "band's_warnings": ["neb_end_point"], "other_bands'_tops_eV": ["1.18"], "moved_with_spin": false, "rise_in_the_cell's_pressure_from_start_to_top_GPa": 0.45, "estimated_change_at_a_relaxed_volume_eV": {"barrier": 0.01}}}, {"hop": 3, "cell": 2, "between_sites_of": "Zr", "barrier_eV": {"r²SCAN": 1.64, "PBEsol": 1.87, "RPBE": 1.59}, "end_over_start_eV": {"r²SCAN": 1.14, "PBEsol": 1.29, "RPBE": 1.14}, "substitution_energy_eV": {"r²SCAN": 1.02, "PBEsol": 0.98, "RPBE": 0.94}, "binding_to_the_vacancy_eV": {"r²SCAN": 0.14, "PBEsol": 0.16, "RPBE": 0.15}, "activation_over_the_host's_own_atom_eV": {"r²SCAN": -0.04, "PBEsol": 0.0, "RPBE": -0.14}, "barrier_of_the_host's_own_atom_eV": {"r²SCAN": 1.54, "PBEsol": 1.71, "RPBE": 1.58}, "vacancy's_formation_energy_with_no_guest_eV": {"r²SCAN": 5.12, "PBEsol": 5.4, "RPBE": 4.78}, "log10_of_the_hop's_rate_per_s": {"100 °C": {"r²SCAN": -9.3, "PBEsol": -12.3, "RPBE": -8.5, "spread": 3.8}, "400 °C": {"r²SCAN": 0.9, "PBEsol": -0.8, "RPBE": 1.3, "spread": 2.1}}, "in_r²SCAN": {"with_no_vacancy": {"distance_from_the_site_Å": 0.5, "neighbours": {"B": {"count": 7, "shortest_Å": 2.2, "mean_Å": 2.33}, "Zr": {"count": 5, "shortest_Å": 2.91, "mean_Å": 3.0}}, "charge_e": -0.67, "volume_Å³": 18.4, "moment_μB": 0.0}, "at_the_start": {"neighbours": {"B": {"count": 7, "shortest_Å": 2.18, "mean_Å": 2.31}, "Zr": {"count": 4, "shortest_Å": 2.94, "mean_Å": 3.01}}, "charge_e": -0.57, "volume_Å³": 19.2, "moment_μB": 0.0, "atoms_near": "B -0.01 -2.16 -0.27; B 1.83 -0.20 -1.21; B -0.96 -1.68 1.16; B 0.99 1.25 -1.67; B 1.13 0.38 1.99; B -2.20 -0.54 0.58; B 0.30 1.85 1.78; Zr -0.08 -1.24 -2.66; Zr -1.21 0.17 2.72; B -1.22 2.41 1.27; Zr -2.51 1.18 -1.21; Zr 2.70 1.42 0.49; B -0.10 2.61 -1.79; B -0.85 3.04 -0.31"}, "at_the_top": {"neighbours": {"B": {"count": 4, "shortest_Å": 2.04, "mean_Å": 2.11}, "Zr": {"count": 3, "shortest_Å": 2.92, "mean_Å": 3.01}}, "charge_e": -0.5, "volume_Å³": 21.7, "moment_μB": 0.0, "atoms_near": "B -0.88 -1.68 -0.74; B 1.17 0.47 -1.63; B 0.52 1.08 1.73; B -1.78 -1.12 0.72; Zr 2.07 2.05 0.16; B -0.38 2.50 1.46; B 0.34 1.88 -2.24; Zr -1.91 0.77 2.18; B -3.06 -0.05 0.23; Zr -0.77 -0.60 -2.95; B 2.90 0.04 -1.20; B 2.18 0.64 2.27; B 0.47 -2.99 -1.16; B -1.51 -1.71 2.39"}, "moving_most_across_the_top": "the guest", "at_the_end": {"neighbours": {"B": {"count": 5, "shortest_Å": 2.02, "mean_Å": 2.21}, "Zr": {"count": 4, "shortest_Å": 3.0, "mean_Å": 3.21}}, "charge_e": -0.49, "volume_Å³": 20.3, "moment_μB": 0.0}, "jump_Å": 2.38, "neighbours_left_behind": 7, "other_atoms_that_moved_over_1_Å": [], "band": [[0.0, 0.0], [0.2, 0.16], [0.6, 0.92], [1.0, 1.61], [1.5, 0.97], [1.9, 1.07], [2.4, 1.07]], "band's_warnings": ["neb_end_point"], "moved_with_spin": false, "rise_in_the_cell's_pressure_from_start_to_top_GPa": 0.9, "estimated_change_at_a_relaxed_volume_eV": {"barrier": 0.05}}}, {"hop": 4, "cell": 3, "between_sites_of": "Zr", "doubts": ["Some of these results are doubtful; see the notes after them."], "barrier_eV": {"r²SCAN": 1.87, "PBEsol": 1.97, "RPBE": 1.8}, "end_over_start_eV": {"r²SCAN": 0.09, "PBEsol": 0.34, "RPBE": 0.09}, "substitution_energy_eV": {"r²SCAN": 0.61, "PBEsol": 0.6, "RPBE": 0.56}, "binding_to_the_vacancy_eV": {"r²SCAN": -0.54, "PBEsol": -0.44, "RPBE": -0.47}, "activation_over_the_host's_own_atom_eV": {"r²SCAN": 1.56, "PBEsol": 1.66, "RPBE": 1.35}, "barrier_of_the_host's_own_atom_eV": {"r²SCAN": 0.85, "PBEsol": 0.74, "RPBE": 0.92}, "vacancy's_formation_energy_with_no_guest_eV": {"r²SCAN": 3.72, "PBEsol": 4.1, "RPBE": 3.45}, "log10_of_the_hop's_rate_per_s": {"100 °C": {"r²SCAN": -12.3, "PBEsol": -13.7, "RPBE": -11.4, "spread": 2.3}, "400 °C": {"r²SCAN": -0.8, "PBEsol": -1.6, "RPBE": -0.3, "spread": 1.3}}, "in_r²SCAN": {"with_no_vacancy": {"distance_from_the_site_Å": 0.4, "neighbours": {"B": {"count": 8, "shortest_Å": 2.12, "mean_Å": 2.35}, "Zr": {"count": 7, "shortest_Å": 2.83, "mean_Å": 3.23}}, "charge_e": -0.65, "volume_Å³": 19.0, "moment_μB": 0.0}, "at_the_start": {"neighbours": {"B": {"count": 8, "shortest_Å": 2.14, "mean_Å": 2.32}, "Zr": {"count": 6, "shortest_Å": 2.85, "mean_Å": 3.23}}, "charge_e": -0.44, "volume_Å³": 19.4, "moment_μB": 0.0, "atoms_near": "B 0.11 0.44 2.09; B 0.27 -0.27 -2.22; B -1.43 1.01 1.48; B 0.05 -2.25 0.61; B 1.60 0.70 -1.57; B 0.91 -1.32 1.73; B -1.35 0.32 -1.91; B -2.40 -0.16 0.47; Zr 2.00 -1.76 -1.01; Zr -1.17 -2.24 -1.50; B 2.79 0.81 -0.40; Zr -1.43 -1.46 2.65; Zr -0.01 2.34 -2.46; Zr -2.49 2.27 -0.44; Zr 2.73 0.39 2.10"}, "at_the_top": {"neighbours": {"B": {"count": 5, "shortest_Å": 2.16, "mean_Å": 2.33}, "Zr": {"count": 4, "shortest_Å": 3.04, "mean_Å": 3.21}}, "charge_e": -0.34, "volume_Å³": 22.9, "moment_μB": 0.0, "atoms_near": "B -0.30 -1.48 1.55; B -1.82 -0.78 0.95; B 0.97 -0.96 -1.90; B 2.11 -0.86 -0.65; B -1.98 0.93 1.39; B -1.68 2.41 0.34; Zr -0.56 0.62 -2.92; Zr -2.95 0.52 -0.90; Zr 2.25 -1.38 1.74; B 3.24 0.18 0.16; B -0.30 -1.97 -2.58; B -1.65 2.47 -1.56; B 0.20 -1.33 3.14; B -1.96 -1.43 -2.46; B 0.43 -3.15 1.37; Zr 2.41 1.04 -2.35; B 0.86 2.71 -2.08"}, "moving_most_across_the_top": "the guest", "at_the_end": {"neighbours": {"B": {"count": 6, "shortest_Å": 2.15, "mean_Å": 2.21}, "Zr": {"count": 5, "shortest_Å": 2.82, "mean_Å": 3.1}}, "charge_e": -0.67, "volume_Å³": 21.3, "moment_μB": 0.0}, "jump_Å": 4.62, "neighbours_left_behind": 14, "other_atoms_that_moved_over_1_Å": [], "band": [[0.0, 0.0], [0.5, 0.11], [1.8, 2.01], [2.5, 1.75], [3.4, 1.65], [3.3, 1.84], [3.7, 1.35], [4.6, 0.19]], "band's_warnings": ["neb_end_point"], "other_bands'_tops_eV": ["2.06"], "moved_with_spin": false, "rise_in_the_cell's_pressure_from_start_to_top_GPa": -0.43, "estimated_change_at_a_relaxed_volume_eV": {"barrier": -0.02}}, "notes_on_the_results": {"doubts": ["At the end, the guest lies over 1 Å from its place in the hop of the host's own atom."]}}], "run_times": ["r²SCAN relaxations and elastic bands in our DFT code, for a hop into a vacancy, 4 runs (119 atoms): 21 to 36 s each on one H200.", "searches for lower electronic states, and single points in r²SCAN, PBEsol and RPBE, in our DFT code, 11 runs (119 to 120 atoms): 368 to 2,033 s each on 16 vCPUs (AMD EPYC, Intel Xeon).", "a search for paths on the learned potential PET-MAD-S 1.6, 4 runs (119 atoms): 866 to 1,051 s each on 4 vCPUs (AMD EPYC).", "r²SCAN relaxations and elastic bands in our DFT code, for a hop into a vacancy, 4 runs (119 atoms): 312 to 1,416 s each on 16 vCPUs (AMD EPYC).", "searches for lower electronic states, and single points in r²SCAN, PBEsol and RPBE, in our DFT code, 4 runs (119 atoms): 53 to 64 s each on one H200.", "r²SCAN relaxations in our DFT code, of a guest on the host's site, 4 runs (120 atoms): 126 to 176 s each on 8 vCPUs (AMD EPYC, Intel Xeon).", "r²SCAN relaxation of an element's crystal in our DFT code, 2 runs (1 to 2 atoms): 9 to 25 s each on 8 vCPUs (AMD EPYC).", "PBEsol relaxation of an element's crystal in our DFT code, 2 runs (1 to 2 atoms): 7 to 16 s each on 8 vCPUs (AMD EPYC).", "RPBE relaxation of an element's crystal in our DFT code, 2 runs (1 to 2 atoms): 7 to 18 s each on 8 vCPUs (AMD EPYC)."]}